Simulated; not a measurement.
{"formula": "B2CS", "space_group": "I-42d", "property": "spin–orbit splittings at the band edges", "method": {"name": "r²SCAN with spin–orbit coupling", "program": "dft", "known_error": "In our tests on 11 semiconductors with no atom heavier than tellurium, r²SCAN's split-off energies were typically 5% under the measured ones (in Carrier and Wei, arXiv:cond-mat/0403409), while its gaps are usually too narrow, and its spin splittings have had only one test against measurement (Sakano et al., arXiv:1205.3005)."}, "notes": ["The bands, and so the gap, were made self-consistent with spin–orbit coupling, with no atom moved.", "Coordinates of k are in the reciprocal axes of the conventional cell.", "The remaining notes are on the crystal's structure and ground state.", "The gap in r²SCAN is typically 20 to 30% too narrow, by our tests."], "values": {"r²SCAN_gap_without_the_coupling_eV": 1.62, "r²SCAN_gap_with_the_coupling_eV": 1.61, "valence_top_at": "Γ", "conduction_bottom_at": "near k = (0, 0, 0.22)", "valence_spin_splitting_meV": 0, "valence_spin_splitting_coefficient_α_eV_Å": "under 0.05", "conduction_spin_splitting_meV": 0}, "structure": {"cell": {"a": 4.149, "c": 8.201}, "sites": [["B", "8d", 0.1853, 0.25, 0.125], ["C", "4a", 0, 0, 0], ["S", "4b", 0, 0, 0.5]], "relaxed_in": "r²SCAN", "starting_structure": "a calculated one from the Alexandria database"}, "ground_state": {"method": "r²SCAN", "program": "dft", "energy_above_hull_meV_per_atom": 75, "magnetic_order": "none"}, "notes_on_the_results": {"notes": ["Without the coupling, neither edge is a threefold level that lies clear of the other bands, so no split-off energy is given.", "Spins at the valence edge: the band's two branches lie within 1 meV of each other. Near Γ they have no splitting that is linear in k, or one with a coefficient under 0.05 eV Å.", "Spins at the conduction edge: the band's two branches lie within 1 meV of each other. The edge lies 0.170 Å⁻¹ from Γ, where time reversal makes them meet, and 13 meV lower than the band there. That is more than the splitting, so the edge has been moved by something else, and no linear coefficient describes it."]}, "run_times": {"this_property": ["r²SCAN+SOC single point with band energies (8 atoms, 128 k-points, with a search for the band edges over many further k-points): 11 s on 16 vCPUs (AMD EPYC)."]}}